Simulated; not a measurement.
{"formula": "Pt6AlGe", "space_group": "I-42m", "property": "relaxed structure and formation energy", "method": {"name": "r²SCAN", "program": "our DFT code", "known_error": "On alloys and other crystals with few anions or none in our tests, it missed measured formation enthalpies by 0.05 eV per atom and volumes by 1.5% on average. Its competing phases and elements may have used any of our builds. Put on one zero, their energies agreed within 0.13 meV per atom in nine of ten, but about one magnetic run in fifty ended in another state."}, "notes": ["A learned potential took the relaxation's first steps, and DFT finished it. No distortion of lower symmetry was looked for, except any that an order of spins or orbitals brings, so the crystal may be unstable against one.", "The values with spin–orbit coupling rest on a further run, with no atom moved. All the others leave it out. In our tests on six compounds, our DFT code and VASP differed by 0.01 eV per atom on average in the coupling's effect on the formation energy.", "The hull is built from a list of measured and predicted phases of these elements, in the same method. Most of those were relaxed by a learned potential and then loosely by DFT, which in a few left the potential's cell as it was.", "In our tests the cohesive energies of 22 transition metals missed by 0.4 eV per atom on average, and a compound carries its elements' errors in proportion.", "The states at the Fermi level are averaged over about 0.1 eV.", "A label such as Pt1 counts that element's sites, in the structure's order.", "The formation energy is relative to fcc Pt, fcc Al and diamond Ge."], "caution": "Some of these results are doubtful; see the notes after them.", "structure": {"cell": {"a": 5.499, "c": 7.947}, "sites": [["Pt", "4c", 0, 0.5, 0], ["Pt", "8i", 0.1976, 0.1976, 0.2546], ["Al", "2a", 0, 0, 0], ["Ge", "2b", 0, 0, 0.5]], "relaxed_in": "r²SCAN", "before_relaxation": {"source": "a calculated one, made by putting other elements into a structure from the Materials Project or the Crystallography Open Database and relaxing it with the learned potential PET-OMat", "space_group": "I-42m", "cell": {"a": 5.542, "c": 7.998}, "sites": [["Pt", "4c", 0, 0.5, 0], ["Pt", "8i", 0.2029, 0.2029, 0.2535], ["Al", "2a", 0, 0, 0], ["Ge", "2b", 0, 0, 0.5]]}}, "values": {"formation_energy_eV_per_atom": -0.521, "energy_above_hull_meV_per_atom": 10, "cohesive_energy_eV_per_atom": 5.72, "band_gap_eV": 0.0, "states_at_fermi_level_per_eV_per_atom": 0.52, "unenhanced_sommerfeld_coefficient_mJ_per_K2_per_mol_of_atoms": 1.22, "density_g_per_cm3": 17.55, "volume_Å3_per_atom": 15.02, "magnetic_order": "none", "formation_energy_with_spin_orbit_eV_per_atom": -0.487, "band_gap_with_spin_orbit_eV": 0.0, "states_at_fermi_level_with_spin_orbit_per_eV_per_atom": 0.56, "dimensions_of_bonding": 3, "is_polar": false, "nearest_neighbours_Å": {"Pt–Ge": 2.48, "Pt–Al": 2.54}, "neighbours": {"Pt1": "2 Al at 2.75 Å, 2 Ge at 2.75 Å and 8 Pt (4 at 2.78 and 4 at 2.84 Å) [distorted cuboctahedron]", "Pt2": "2 Ge at 2.48 and 3.10 Å, 2 Al at 2.54 and 3.05 Å and 9 Pt at 2.78 to 3.07 Å", "Al": "12 Pt (4 at 2.54, 4 at 2.75 and 4 at 3.05 Å) [distorted cuboctahedron]", "Ge": "12 Pt (4 at 2.48, 4 at 2.75 and 4 at 3.10 Å) [distorted cuboctahedron]"}, "shortest_distances_of_other_pairs_Å": {"Al–Ge": 3.89}, "lowest_mixture_of_other_formulas": [{"formula": "Pt3Al", "space_group": "P4/mbm", "share_of_atoms": 0.4, "formation_energy_eV_per_atom": -0.736, "structure_is_from": "the Materials Project"}, {"formula": "Pt2Ge", "space_group": "I4/mmm", "share_of_atoms": 0.375, "formation_energy_eV_per_atom": -0.428, "structure_is_by_analogy": true}, {"formula": "Pt8Al", "space_group": "I4/mmm", "share_of_atoms": 0.225, "formation_energy_eV_per_atom": -0.34, "structure_is_from": "OQMD"}], "energy_above_that_mixture_meV_per_atom": 10}, "notes_on_the_results": {"notes": ["Learned potentials relaxed some other structures of this formula and put them higher, and DFT didn't calculate them, so one may still be lower. The nearest is in space group P4/mmm, and is estimated to lie about 35 meV per atom higher.", "The relaxed crystal is itself among the listed phases, one built by analogy with a form of Pt₆GaGe.", "No lower state came from starting with parallel spins."]}, "run_times": {"relaxation_and_ground_state": ["The learned potential PET-MAD, first guess at the structure, which DFT may not use (8 atoms): 12 s on 4 vCPUs (AMD EPYC).", "Our DFT code, r²SCAN single point, 5 runs (8 atoms): from 10 s (7×7×7 k-mesh, light settings) to 19 s (9×9×9 k-mesh) on 4 vCPUs (AMD EPYC), summing to 70 s.", "Our DFT code, r²SCAN relaxation (8 atoms, 7×7×7 k-mesh, 5 steps): 20 s on 4 vCPUs (AMD EPYC).", "Our DFT code, r²SCAN single point with band energies (8 atoms, 7×7×7 k-mesh, bands at 163 k-points): 30 s on 4 vCPUs (AMD EPYC).", "Our DFT code, r²SCAN single point with density of states (8 atoms, 6×6×6 k-mesh, 12×12×12 k-mesh for the density of states): 23 s on 4 vCPUs (AMD EPYC).", "Our DFT code, r²SCAN+SOC single point with density of states (8 atoms, 6×6×6 k-mesh, 12×12×12 k-mesh for the density of states): 25 s on 16 vCPUs (AMD EPYC).", "Together these used 17 vCPU-minutes."]}}